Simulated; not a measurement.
{"formula": "SrVO3", "space_group": "P4/mbm", "property": "relaxed structure and formation energy", "method": {"name": "r²SCAN+U (U = 1 eV on V)", "program": "dft", "known_error": "On oxides and halides with a U in our tests, it missed measured formation enthalpies by 0.03 eV per atom and volumes by 1% on average. Its competing phases and elements may have used any of our builds. Put on one zero, their energies agreed within 0.13 meV per atom in nine of ten, but about one magnetic run in fifty ended in another state."}, "notes": ["A learned potential took the relaxation's first steps, and DFT finished it. No distortion of lower symmetry was looked for, except any that an order of spins or orbitals brings, so the crystal may be unstable against one.", "The hull is built from a list of measured and predicted phases of these elements, in the same method. Most of those were relaxed by a learned potential and then loosely by DFT, which in a few left the potential's cell as it was.", "The energies of the metals with a U, and of O₂, F₂ and Cl₂, each have a shift that is fitted to measured formation enthalpies.", "A label such as O1 counts that element's sites, in the structure's order.", "The formation energy is relative to fcc Sr (ferromagnetic in r²SCAN, unlike the real metal; the moments lower that metal by about 8 meV per Sr atom), V's fitted energy and O₂'s fitted energy.", "Its gap is called direct or indirect in the zone of the magnetic cell, which is twice as large as the crystal's primitive cell and folds its bands.", "In our tests on six oxides and oxyhalides of Ti or V with one d electron, the gap in r²SCAN with a U was 0.1 to 0.7 eV too narrow in three, but about 0.8 too wide in the three whose measured gaps are only 0.1 to 0.2 eV.", "r²SCAN+U can choose the wrong magnetic order, or give one to a crystal that really has none.", "A U can give moments to a compound with one d electron that really has none, as it does the metal SrVO₃, and VO₂, whose ions really pair."], "caution": "Some of these results are doubtful; see the notes after them.", "values": {"formation_energy_eV_per_atom": -2.952, "energy_above_hull_meV_per_atom": 0, "band_gap_eV": 0.17, "gap_is_direct": true, "least_direct_gap_eV": 0.17, "density_g_per_cm3": 5.39, "volume_Å3_per_atom": 11.5, "magnetic_order": "antiferromagnetic", "kind_of_order_is_decided_in_this_method": true, "net_moment_μB_per_formula_unit": 0.0, "dimensions_of_bonding": 3, "is_polar": false, "nearest_neighbours_Å": {"V–O": 1.84, "Sr–O": 2.7}, "neighbours": {"Sr": "12 O (4 at 2.70 and 8 at 2.74 Å) [SrO₁₂ cuboctahedron]", "V": "6 O (2 at 1.84, 2 at 1.97 and 2 at 1.98 Å) [VO₆ octahedron]", "O1": "2 V at 1.97 Å (180° apart) and 4 Sr at 2.70 Å", "O2": "2 V at 1.84 and 1.98 Å (180° apart) and 4 Sr at 2.74 Å"}, "shortest_distances_of_other_pairs_Å": {"Sr–V": 3.34, "Sr–Sr": 3.82, "V–V": 3.82}, "lowest_mixture_of_other_formulas": [{"formula": "Sr3V2O8", "space_group": "R-3m", "share_of_atoms": 0.65, "formation_energy_eV_per_atom": -3.057, "structure_is_from": "the Materials Project"}, {"formula": "SrV2O4", "space_group": "Pmmn", "share_of_atoms": 0.35, "formation_energy_eV_per_atom": -2.745, "structure_is_by_analogy": true}], "energy_above_that_mixture_meV_per_atom": -4}, "measured": ["Measured at an unlisted temperature, in space group Pm-3m: a = 3.841 Å (Materials Research Bulletin, 1999; COD 1512117). The relaxed volume is 1.5% larger. The relaxed crystal is less symmetric than the measured one: its cell's shape differs by strains of up to 1.9%, and its atoms are displaced by up to 0.07 Å. The measured crystal has half as many atoms in its primitive cell.", "Measurements find no magnetic order (for the crystal whose published structure has space group Pm-3m; quoted by Varignon et al., Nature Communications, 2019).", "The measured resistivity is 26 μΩ cm, at 300 K, on a single crystal, for the crystal whose published structure has space group Pm-3m (quoted by Oka et al., arXiv:1512.03588, 2015).", "The measured Sommerfeld coefficient is 8.18 mJ/K² per mole of formula units, from about 0.5 to 20 K, by heat-pulse calorimetry, on a polycrystal, for the crystal whose published structure has space group Pm-3m (Inoue et al., arXiv:cond-mat/9801073, 1998).", "The measured binding energy of the core level of its O atoms is 529.7 eV, for the 1s line, counted from the Fermi level, at room temperature, by x-ray photoemission, on a film, for the crystal whose published structure has space group Pm-3m (Lin et al., arXiv:1507.01507, 2015).", "Measured on SrVO3 (Pm-3m): volume 11.35 Å³/atom (diffraction).", "Measured on SrVO3 (Pm-3m): volume 11.33 Å³/atom (diffraction).", "Measured on SrVO3 (Pm-3m): volume 11.32 Å³/atom (diffraction)."], "structure": {"cell": {"a": 5.406, "c": 3.936}, "sites": [["Sr", "2a", 0, 0, 0], ["V", "2c", 0, 0.5, 0.5], ["O", "2d", 0, 0.5, 0], ["O", "4h", 0.2407, 0.7407, 0.5]], "relaxed_in": "r²SCAN+U (U = 1 eV on V)", "before_relaxation": {"source": "a calculated one from the Open Quantum Materials Database", "space_group": "Pnma", "cell": {"a": 5.441, "b": 7.904, "c": 5.437}, "sites": [["Sr", "4c", 0.0051, 0.25, 0.5003], ["V", "4a", 0, 0, 0], ["O", "4c", 0.0017, 0.25, 0.0233], ["O", "8d", 0.2299, 0.5099, 0.2551]]}}, "notes_on_the_results": {"notes": ["The crystal's relaxation began in space group Pnma with 20 atoms in the primitive cell, and ended within 0.03 Å of the higher symmetry of space group P4/mbm.", "Through its 12 O, Sr shares faces with 6 Sr and 8 V, and corners with 12 Sr. Through its 6 O, V shares faces with 8 Sr, and corners with 6 V (V–O–V 180°).", "Another structure of this formula, one built by analogy with a form of CaVO₃, in space group Cmmm, lies 1 meV per atom above the crystal, which counts as a tie, and has nearly the same volume.", "Another structure of this formula, a measured one (COD 1512117) in space group Pm-3m, lies 12 meV per atom above the crystal.", "Occupations of the d shells' natural orbitals, out of 1 for each spin, with U = 1 eV on V: V, majority 0.94, 0.35, 0.30, 0.28, 0.24 and minority 0.31, 0.27, 0.21, 0.19, 0.15.", "The electrons with a U may settle in several states, and this is the lowest that a search found in this cell."]}, "run_times": {"relaxation_and_ground_state": ["The learned potential PET-OMat, first guess at the structure, which DFT may not use (20 atoms): 11 s on 4 vCPUs (AMD EPYC).", "r²SCAN+U single point, 5 runs (20 atoms): from 12 s (108 k-points, light settings) to 47 s (36 k-points, spin-polarised) on 4 vCPUs (AMD EPYC), summing to 2.0 min.", "r²SCAN+U single point, 15 runs (spin-polarised, light settings): from 13 s (20 atoms, 144 k-points) to 66 s (40 atoms, 54 k-points) on 16 vCPUs, summing to 8.2 min.", "r²SCAN+U search for the lowest filling of the orbitals, 2 runs (20 atoms, 18 k-points, spin-polarised, light settings): 21 s to 8.7 min each on 4 vCPUs (AMD EPYC).", "r²SCAN+U relaxation, 11 runs: from 27 s (20 atoms, 200 k-points, 7 steps) to 6.5 min (20 atoms, 200 k-points, spin-polarised, 17 steps) on 16 vCPUs (AMD EPYC), summing to 20 min.", "r²SCAN+U single point (40 atoms, 54 k-points, spin-polarised, light settings): 45 s on 16 vCPUs (AMD EPYC).", "r²SCAN+U single point with band energies, 4 runs (20 atoms, 400 k-points, spin-polarised): from 12 s (bands at 23 k-points) to 29 s (bands at 78 k-points) on 16 vCPUs (AMD EPYC), summing to 81 s.", "Together these used 8.8 vCPU-hours."]}}